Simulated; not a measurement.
{"formula": "CuAu3Te2", "space_group": "R-3m", "property": "surface energy and band edges", "of": {"face": "(0 0 0 1)", "terminations": ["Cu, with Te at 0.27 Å beneath it as cut", "Te, with 3 Au at 1.20 Å beneath it as cut"]}, "method": {"name": "r²SCAN+rVV10 on a slab", "program": "dft"}, "notes": ["The cut breaks 1.8 Cu–Te (2.67 Å) bonds per nm², besides 5.5 Cu–Au (2.73 Å) contacts, for the two new faces together.", "The slab's two sides differ, so its energy and stress are their means, and any pair of numbers is in the order of the terminations.", "The slab is bare and stoichiometric. A learned potential (PET-OMat) chose its cut.", "The values leave out spin–orbit coupling.", "The remaining notes are on the crystal's structure and ground state.", "r²SCAN+rVV10 puts Cu's and Ag's filled d levels too high, so such a compound's gap is typically 0.6 to 1.1 eV too narrow, and can close.", "With spin–orbit coupling a gap in r²SCAN+rVV10 is usually too narrow, so it needn't be nearer the real one than the gap without."], "caution": "Some of these results are doubtful; see the notes after them.", "values": {"mean_surface_energy_J_per_m2": null, "ionisation_energy_eV": null, "electron_affinity_eV": null}, "structure": {"cell": {"a": 7.945, "c": 8.833}, "sites": [["Cu", "3a", 0, 0, 0], ["Au", "9d", 0.5, 0, 0.5], ["Te", "6c", 0, 0, 0.3023]], "relaxed_in": "r²SCAN+rVV10", "starting_structure": "a calculated one from the Open Quantum Materials Database", "slab": {"atoms": 42, "thickness_A": 20.6, "surface_cell": {"a": 7.95, "b": 7.95, "gamma": 60.0}}}, "ground_state": {"method": "r²SCAN+rVV10", "program": "dft", "energy_above_hull_meV_per_atom": 88, "magnetic_order": "none"}, "notes_on_the_results": {"notes": ["As cut, the slab seems to have an electric field inside, from a polar cut or from charge that passes between its sides, and it wasn't relaxed. Another termination of this face needn't have one. Such a field tilts a slab's levels, and makes its energy depend on its thickness. So its figures are unreliable, and none is given as a value."], "on_the_method": {"known_error": "None applies, since it gives no value."}}, "run_times": {"this_property": ["The learned potential PET-OMat, first guess at the structure, which DFT may not use (6 atoms): 11 s on 4 vCPUs (AMD EPYC).", "The learned potential PET-OMat, screening and relaxations of candidate slabs, 3 runs (at most 128 atoms): from 61 s (1 face) to 7.9 min (12 faces) on 16 vCPUs, summing to 10 min.", "r²SCAN+rVV10 relaxation in a fixed cell, 6 runs (cell with vacuum): from 32 s (36 atoms, 6 k-points, 5 steps) to 2.7 min (72 atoms, 9 k-points, 6 steps) on 16 vCPUs, summing to 7.9 min.", "r²SCAN+rVV10 single point, 12 runs: from 6 s (12 atoms, 108 k-points) to 72 s (72 atoms, 12 k-points, cell with vacuum) on 16 vCPUs, summing to 6.5 min.", "r²SCAN+rVV10 single point, 2 runs: 11 s (6 atoms, 81 k-points) and 13 s (12 atoms, 54 k-points) on 4 vCPUs (Intel Xeon).", "r²SCAN+rVV10 single point with band energies, 3 runs (cell with vacuum): from 97 s (48 atoms, 18 k-points, bands at 22 k-points) to 2.0 min (84 atoms, 6 k-points, bands at 14 k-points) on 16 vCPUs (AMD EPYC), summing to 5.3 min.", "r²SCAN+rVV10 single point with band energies, 2 runs (6 atoms, bands at 1 k-point): 6 s (54 k-points) and 7 s (108 k-points) on 4 vCPUs (Intel Xeon).", "HSE06 single point with band energies (6 atoms, 108 k-points, bands at 3 k-points): 59 s on 16 vCPUs (Intel Xeon).", "HSE06 single point (60 atoms, 2 k-points, cell with vacuum): 2.1 min on 16 vCPUs (Intel Xeon).", "Together these used 8.8 vCPU-hours.", "These runs were for 4 cuts of its faces together."]}}